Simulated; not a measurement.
{"material": "amorphous Hf₀.₈Sr₀.₂O₁.₅₄N₀.₁₇ on GaN", "family": "amorphous insulators on GaN and silicon carbide", "design": {"channel": "GaN", "host": "Hf", "guest": "Sr", "share": 0.2, "nitrogen": 0.1}, "what": "one periodic stack of amorphous Hf₀.₈Sr₀.₂O₁.₅₄N₀.₁₇ and GaN(0001), with two interfaces", "formula": "Ga120Hf32Sr8H18N128O69", "method": "Quenched from the melt with the learned potential PET-MAD, and partly relaxed in r²SCAN with the channel's inner planes held. The barriers use this stack's line-up, HSE06 edges for the channel, and dielectric-dependent PBE0 edges for the vibrating glass. The channel is two mirrored halves, whose backs are capped with hydrogen and face each other across a gap.", "check_against_measurements": {"summary": "Barriers for holes were compared with 18 photoemission values from three groups, mostly of simple oxides on GaN. A change of insulator within one group's values was 0.63 eV off, against 1.03 eV for predicting no change, but among the metal oxides alone it was hardly better than predicting no change. Barriers for electrons failed the same check (1.6 eV off, no better than no change), and oxynitrides, the interface's own dipole and the other properties are unchecked.", "properties": {"barrier for holes": {"bar": "missed, with an error in a change of 0.63 eV, where 0.5 was allowed and predicting no change gives 1.03", "least_change_taken_as_resolved": "0.65 eV"}}, "failed": {"barrier for electrons": "an error in a change of 1.63 eV, against a bar of 0.50 and 1.60 for predicting no change"}}, "known_limit": "Against 12 measured cases on GaN and SiC, ten of this method's conduction edges were within about 0.8 eV, as often high as low. MgO's was about 3 eV too low, and that of an oxide of Al and Ti 1.5 eV too high. So a change in the barrier for electrons between insulators was no better than predicting none.", "caveats": ["By our own rule, a cell is partly crystallised if its cations' strongest Bragg peak is over half a perfect crystal's. Glassy ones have 0.15 to 0.4 of it, and some lie between.", "The hybrid's gaps of these glasses can miss those of real films by about 2 eV either way. Silica's is 9.9 eV against a measured 8.9 (Afanas'ev and Stesmans, 2000), and MgO's barriers on GaN are 2.3 eV for holes and 0.1 for electrons, against a measured 1.2 and 2.8 (Supardan and colleagues, 2019)."], "against_photoemission": "This very pair wasn't compared. In the check's HfO₂ on GaN, the barrier for holes is 0.31 eV above the median of 2 series of measurements (whose values span 1.3 eV). Nitrogen moves the valence edge, and this design may miss by another amount.", "quench_ps": 13.8, "partly_crystallised": false, "strongest_bragg_peak_of_the_cations": 0.246, "barriers_ev": {"electrons": 2.685, "holes": -0.524}, "r2scan_gap_at_one_k_point_ev": 0.745, "largest_force_left_ev_angstrom": 0.129, "structure_from_learned_potential": {"lattice_angstrom": [[9.567, 5.524, 0.0], [-9.567, 5.524, 0.0], [0.0, 0.0, 47.039]], "sites_fractional": [["Ga", 0.9959, 0.4948, 0.5995], ["Ga", 0.1637, 0.832, 0.5882], ["Ga", 0.9961, 0.9969, 0.5971], ["Ga", 0.1637, 0.3273, 0.5981], ["Ga", 0.3337, 0.665, 0.5974], ["Ga", 0.3295, 0.1656, 0.598], ["Ga", 0.5, 0.502, 0.5965], ["Ga", 0.6638, 0.8317, 0.5933], ["Ga", 0.4993, 0.9983, 0.596], ["Ga", 0.6642, 0.3319, 0.5957], ["Ga", 0.8347, 0.6643, 0.6], ["Ga", 0.8292, 0.1627, 0.5966], ["N", 0.1637, 0.6625, 0.5842], ["N", 0.332, 0.9997, 0.5826], ["N", 0.1631, 0.1637, 0.5827], ["N", 0.3299, 0.4968, 0.5837], ["N", 0.4944, 0.8305, 0.5821], ["N", 0.4982, 0.3331, 0.5832], ["N", 0.6701, 0.665, 0.5833], ["N", 0.8317, 0.999, 0.5819], ["N", 0.6643, 0.166, 0.5825], ["N", 0.8335, 0.4981, 0.584], ["N", 0.9954, 0.8297, 0.5827], ["N", 0.9983, 0.3313, 0.5843], ["Ga", 0.1662, 0.6635, 0.5409], ["Ga", 0.3352, 0.0024, 0.5404], ["Ga", 0.1663, 0.1666, 0.5416], ["Ga", 0.3327, 0.4988, 0.5417], ["Ga", 0.4989, 0.833, 0.5408], ["Ga", 0.4998, 0.3334, 0.5415], ["Ga", 0.6675, 0.6657, 0.5415], ["Ga", 0.8337, 0.0007, 0.5409], ["Ga", 0.667, 0.167, 0.5411], ["Ga", 0.8338, 0.5002, 0.542], ["Ga", 0.9967, 0.8329, 0.5406], ["Ga", 0.0, 0.3329, 0.5421], ["N", 0.0, 0.5, 0.5277], ["N", 0.1667, 0.8333, 0.5277], ["N", 0.0, 0.0, 0.5277], ["N", 0.1667, 0.3333, 0.5277], ["N", 0.3333, 0.6667, 0.5277], ["N", 0.3333, 0.1667, 0.5277], ["N", 0.5, 0.5, 0.5277], ["N", 0.6667, 0.8333, 0.5277], ["N", 0.5, 0.0, 0.5277], ["N", 0.6667, 0.3333, 0.5277], ["N", 0.8333, 0.6667, 0.5277], ["N", 0.8333, 0.1667, 0.5277], ["Ga", 0.0, 0.5, 0.486], ["Ga", 0.1667, 0.8333, 0.486], ["Ga", 0.0, 0.0, 0.486], ["Ga", 0.1667, 0.3333, 0.486], ["Ga", 0.3333, 0.6667, 0.486], ["Ga", 0.3333, 0.1667, 0.486], ["Ga", 0.5, 0.5, 0.486], ["Ga", 0.6667, 0.8333, 0.486], ["Ga", 0.5, 0.0, 0.486], ["Ga", 0.6667, 0.3333, 0.486], ["Ga", 0.8333, 0.6667, 0.486], ["Ga", 0.8333, 0.1667, 0.486], ["N", 0.1667, 0.6667, 0.4724], ["N", 0.3333, 1.0, 0.4724], ["N", 0.1667, 0.1667, 0.4724], ["N", 0.3333, 0.5, 0.4724], ["N", 0.5, 0.8333, 0.4724], ["N", 0.5, 0.3333, 0.4724], ["N", 0.6667, 0.6667, 0.4724], ["N", 0.8333, 1.0, 0.4724], ["N", 0.6667, 0.1667, 0.4724], ["N", 0.8333, 0.5, 0.4724], ["N", 0.0, 0.8333, 0.4724], ["N", 1.0, 0.3333, 0.4724], ["Ga", 0.1667, 0.6667, 0.4308], ["Ga", 0.3333, 1.0, 0.4308], ["Ga", 0.1667, 0.1667, 0.4308], ["Ga", 0.3333, 0.5, 0.4308], ["Ga", 0.5, 0.8333, 0.4308], ["Ga", 0.5, 0.3333, 0.4308], ["Ga", 0.6667, 0.6667, 0.4308], ["Ga", 0.8333, 1.0, 0.4308], ["Ga", 0.6667, 0.1667, 0.4308], ["Ga", 0.8333, 0.5, 0.4308], ["Ga", 0.0, 0.8333, 0.4308], ["Ga", 1.0, 0.3333, 0.4308], ["N", 0.0, 0.5, 0.4172], ["N", 0.1667, 0.8333, 0.4172], ["N", 0.0, 0.0, 0.4172], ["N", 0.1667, 0.3333, 0.4172], ["N", 0.3333, 0.6667, 0.4172], ["N", 0.3333, 0.1667, 0.4172], ["N", 0.5, 0.5, 0.4172], ["N", 0.6667, 0.8333, 0.4172], ["N", 0.5, 0.0, 0.4172], ["N", 0.6667, 0.3333, 0.4172], ["N", 0.8333, 0.6667, 0.4172], ["N", 0.8333, 0.1667, 0.4172], ["Ga", 0.0, 0.5, 0.3756], ["Ga", 0.1667, 0.8333, 0.3756], ["Ga", 0.0, 0.0, 0.3756], ["Ga", 0.1667, 0.3333, 0.3756], ["Ga", 0.3333, 0.6667, 0.3756], ["Ga", 0.3333, 0.1667, 0.3756], ["Ga", 0.5, 0.5, 0.3756], ["Ga", 0.6667, 0.8333, 0.3756], ["Ga", 0.5, 0.0, 0.3756], ["Ga", 0.6667, 0.3333, 0.3756], ["Ga", 0.8333, 0.6667, 0.3756], ["Ga", 0.8333, 0.1667, 0.3756], ["N", 0.1667, 0.6667, 0.362], ["N", 0.3333, 1.0, 0.362], ["N", 0.1667, 0.1667, 0.362], ["N", 0.3333, 0.5, 0.362], ["N", 0.5, 0.8333, 0.362], ["N", 0.5, 0.3333, 0.362], ["N", 0.6667, 0.6667, 0.362], ["N", 0.8333, 1.0, 0.362], ["N", 0.6667, 0.1667, 0.362], ["N", 0.8333, 0.5, 0.362], ["N", 0.0, 0.8333, 0.362], ["N", 1.0, 0.3333, 0.362], ["H", 0.3333, 1.0, 0.3403], ["H", 0.1667, 0.1667, 0.3403], ["H", 0.3333, 0.5, 0.3403], ["H", 0.5, 0.8333, 0.3403], ["H", 0.6667, 0.6667, 0.3403], ["H", 0.6667, 0.1667, 0.3403], ["H", 0.8333, 0.5, 0.3403], ["H", 0.0, 0.8333, 0.3403], ["H", 1.0, 0.3333, 0.3403], ["Ga", 0.9937, 0.5016, 0.0004], ["Ga", 0.1628, 0.8322, 0.9985], ["Ga", 0.9984, 0.003, 0.0001], ["Ga", 0.162, 0.3341, 0.0003], ["Ga", 0.3257, 0.6644, 0.9977], ["Ga", 0.3324, 0.1668, 0.0072], ["Ga", 0.4933, 0.501, 0.9993], ["Ga", 0.6612, 0.83, 0.0066], ["Ga", 0.5034, 0.0045, 0.999], ["Ga", 0.6682, 0.3389, 0.0015], ["Ga", 0.831, 0.6662, 0.9978], ["Ga", 0.8291, 0.1703, 0.0072], ["N", 0.1639, 0.6684, 0.0134], ["N", 0.3333, 0.9989, 0.013], ["N", 0.1647, 0.1681, 0.0138], ["N", 0.3276, 0.5004, 0.0133], ["N", 0.494, 0.8316, 0.0126], ["N", 0.4972, 0.3356, 0.0143], ["N", 0.6635, 0.6652, 0.0141], ["N", 0.8294, 0.001, 0.0133], ["N", 0.6645, 0.1706, 0.0156], ["N", 0.8317, 0.5045, 0.0148], ["N", 0.9973, 0.8365, 0.0133], ["N", 0.9971, 0.3339, 0.015], ["Ga", 0.1666, 0.667, 0.0547], ["Ga", 0.3327, 0.9976, 0.0556], ["Ga", 0.1654, 0.1672, 0.0561], ["Ga", 0.3331, 0.5009, 0.0548], ["Ga", 0.4969, 0.8323, 0.0554], ["Ga", 0.5013, 0.3354, 0.0561], ["Ga", 0.6671, 0.6646, 0.0558], ["Ga", 0.8341, 0.9999, 0.0567], ["Ga", 0.6651, 0.1673, 0.0567], ["Ga", 0.834, 0.5014, 0.0555], ["Ga", 0.9996, 0.8325, 0.0546], ["Ga", 0.0013, 0.3356, 0.0564], ["N", 0.0, 0.5, 0.0688], ["N", 0.1667, 0.8333, 0.0688], ["N", 0.0, 0.0, 0.0688], ["N", 0.1667, 0.3333, 0.0688], ["N", 0.3333, 0.6667, 0.0688], ["N", 0.3333, 0.1667, 0.0688], ["N", 0.5, 0.5, 0.0688], ["N", 0.6667, 0.8333, 0.0688], ["N", 0.5, 0.0, 0.0688], ["N", 0.6667, 0.3333, 0.0688], ["N", 0.8333, 0.6667, 0.0688], ["N", 0.8333, 0.1667, 0.0688], ["Ga", 0.0, 0.5, 0.1104], ["Ga", 0.1667, 0.8333, 0.1104], ["Ga", 0.0, 0.0, 0.1104], ["Ga", 0.1667, 0.3333, 0.1104], ["Ga", 0.3333, 0.6667, 0.1104], ["Ga", 0.3333, 0.1667, 0.1104], ["Ga", 0.5, 0.5, 0.1104], ["Ga", 0.6667, 0.8333, 0.1104], ["Ga", 0.5, 0.0, 0.1104], ["Ga", 0.6667, 0.3333, 0.1104], ["Ga", 0.8333, 0.6667, 0.1104], ["Ga", 0.8333, 0.1667, 0.1104], ["N", 0.1667, 0.6667, 0.124], ["N", 0.3333, 1.0, 0.124], ["N", 0.1667, 0.1667, 0.124], ["N", 0.3333, 0.5, 0.124], ["N", 0.5, 0.8333, 0.124], ["N", 0.5, 0.3333, 0.124], ["N", 0.6667, 0.6667, 0.124], ["N", 0.8333, 1.0, 0.124], ["N", 0.6667, 0.1667, 0.124], ["N", 0.8333, 0.5, 0.124], ["N", 0.0, 0.8333, 0.124], ["N", 1.0, 0.3333, 0.124], ["Ga", 0.1667, 0.6667, 0.1656], ["Ga", 0.3333, 1.0, 0.1656], ["Ga", 0.1667, 0.1667, 0.1656], ["Ga", 0.3333, 0.5, 0.1656], ["Ga", 0.5, 0.8333, 0.1656], ["Ga", 0.5, 0.3333, 0.1656], ["Ga", 0.6667, 0.6667, 0.1656], ["Ga", 0.8333, 1.0, 0.1656], ["Ga", 0.6667, 0.1667, 0.1656], ["Ga", 0.8333, 0.5, 0.1656], ["Ga", 0.0, 0.8333, 0.1656], ["Ga", 1.0, 0.3333, 0.1656], ["N", 0.0, 0.5, 0.1792], ["N", 0.1667, 0.8333, 0.1792], ["N", 0.0, 0.0, 0.1792], ["N", 0.1667, 0.3333, 0.1792], ["N", 0.3333, 0.6667, 0.1792], ["N", 0.3333, 0.1667, 0.1792], ["N", 0.5, 0.5, 0.1792], ["N", 0.6667, 0.8333, 0.1792], ["N", 0.5, 0.0, 0.1792], ["N", 0.6667, 0.3333, 0.1792], ["N", 0.8333, 0.6667, 0.1792], ["N", 0.8333, 0.1667, 0.1792], ["Ga", 0.0, 0.5, 0.2209], ["Ga", 0.1667, 0.8333, 0.2209], ["Ga", 0.0, 0.0, 0.2209], ["Ga", 0.1667, 0.3333, 0.2209], ["Ga", 0.3333, 0.6667, 0.2209], ["Ga", 0.3333, 0.1667, 0.2209], ["Ga", 0.5, 0.5, 0.2209], ["Ga", 0.6667, 0.8333, 0.2209], ["Ga", 0.5, 0.0, 0.2209], ["Ga", 0.6667, 0.3333, 0.2209], ["Ga", 0.8333, 0.6667, 0.2209], ["Ga", 0.8333, 0.1667, 0.2209], ["N", 0.1667, 0.6667, 0.2345], ["N", 0.3333, 1.0, 0.2345], ["N", 0.1667, 0.1667, 0.2345], ["N", 0.3333, 0.5, 0.2345], ["N", 0.5, 0.8333, 0.2345], ["N", 0.5, 0.3333, 0.2345], ["N", 0.6667, 0.6667, 0.2345], ["N", 0.8333, 1.0, 0.2345], ["N", 0.6667, 0.1667, 0.2345], ["N", 0.8333, 0.5, 0.2345], ["N", 0.0, 0.8333, 0.2345], ["N", 1.0, 0.3333, 0.2345], ["H", 0.3333, 1.0, 0.2561], ["H", 0.1667, 0.1667, 0.2561], ["H", 0.3333, 0.5, 0.2561], ["H", 0.5, 0.8333, 0.2561], ["H", 0.6667, 0.6667, 0.2561], ["H", 0.6667, 0.1667, 0.2561], ["H", 0.8333, 0.5, 0.2561], ["H", 0.0, 0.8333, 0.2561], ["H", 1.0, 0.3333, 0.2561], ["O", 0.7494, 0.4678, 0.8444], ["Hf", 0.1456, 0.14, 0.658], ["Hf", 0.2826, 0.201, 0.8248], ["Sr", 0.1763, 0.8262, 0.8222], ["Hf", 0.8112, 0.9751, 0.657], ["O", 0.8631, 0.6523, 0.6382], ["O", 0.1519, 0.0226, 0.8052], ["O", 0.4463, 0.1601, 0.8088], ["O", 0.2489, 0.3829, 0.8442], ["O", 0.1895, 0.1977, 0.7314], ["O", 0.1555, 0.3193, 0.6388], ["Hf", 0.5209, 0.6942, 0.6627], ["O", 0.3639, 0.5309, 0.6839], ["O", 0.9727, 0.8511, 0.9021], ["Sr", 0.9291, 0.8256, 0.7076], ["Hf", 0.1805, 0.4928, 0.8712], ["Hf", 0.3246, 0.094, 0.8879], ["O", 0.0039, 0.4903, 0.6393], ["O", 0.7091, 0.0582, 0.6857], ["Sr", 0.8974, 0.6109, 0.8841], ["O", 0.7877, 0.0669, 0.7371], ["O", 0.4947, 0.5056, 0.9613], ["O", 0.5443, 0.3176, 0.9159], ["O", 0.9457, 0.097, 0.9005], ["N", 0.2499, 0.2921, 0.7906], ["Hf", 0.1723, 0.4938, 0.6619], ["O", 0.921, 0.5911, 0.7056], ["O", 0.1297, 0.3198, 0.9621], ["O", 0.1532, 0.0936, 0.86], ["O", 0.5088, 0.5166, 0.6365], ["O", 0.3794, 0.6473, 0.8759], ["Sr", 0.5025, 0.5086, 0.8676], ["O", 0.1715, 0.7052, 0.7505], ["Hf", 0.1123, 0.1006, 0.7695], ["O", 0.2177, 0.1114, 0.9211], ["N", 0.7026, 0.8074, 0.6872], ["O", 0.7316, 0.5965, 0.7714], ["O", 0.1724, 0.3759, 0.9086], ["O", 0.6566, 0.4629, 0.6829], ["O", 0.3827, 0.8694, 0.7948], ["Hf", 0.6405, 0.501, 0.9384], ["O", 0.4402, 0.0445, 0.9123], ["Sr", 0.2957, 0.8648, 0.6643], ["Hf", 0.5422, 0.5806, 0.7734], ["Hf", 0.078, 0.5504, 0.723], ["N", 0.5833, 0.7659, 0.7512], ["O", 0.5627, 0.5138, 0.816], ["O", 0.2573, 0.9101, 0.8715], ["Hf", 0.777, 0.6372, 0.8142], ["O", 0.161, 0.574, 0.8328], ["N", 0.8266, 0.6727, 0.9585], ["Sr", 0.3506, 0.8072, 0.9078], ["Hf", 0.1388, 0.4973, 0.9396], ["O", 0.9438, 0.914, 0.7548], ["O", 0.6451, 0.2171, 0.7579], ["Hf", 0.843, 0.5087, 0.6658], ["N", 0.9834, 0.9894, 0.6366], ["N", 0.9513, 0.3678, 0.8638], ["O", 0.4625, 0.9239, 0.7395], ["O", 0.6852, 0.5956, 0.9023], ["Hf", 0.2881, 0.407, 0.7188], ["Sr", 0.5716, 0.8743, 0.83], ["Hf", 0.4883, 0.3493, 0.6573], ["Hf", 0.3208, 0.126, 0.7122], ["N", 0.0978, 0.3816, 0.6997], ["O", 0.3369, 0.2878, 0.6881], ["O", 0.6343, 0.1301, 0.8593], ["O", 0.4883, 0.152, 0.6877], ["O", 0.6482, 0.8292, 0.6321], ["O", 0.8103, 0.3183, 0.6829], ["O", 0.889, 0.7748, 0.8474], ["Hf", 0.8231, 0.1725, 0.8773], ["O", 0.9129, 0.3577, 0.7396], ["O", 0.4611, 0.8118, 0.6857], ["O", 0.3169, 0.0701, 0.7528], ["O", 0.6733, 0.023, 0.7891], ["O", 0.7622, 0.2898, 0.8085], ["O", 0.3321, 0.6588, 0.637], ["Hf", 0.608, 0.2633, 0.8365], ["O", 0.985, 0.4756, 0.9626], ["O", 0.4672, 0.4455, 0.7414], ["O", 0.1539, 0.8434, 0.9601], ["O", 0.7942, 0.1345, 0.6354], ["Hf", 0.9519, 0.9551, 0.868], ["O", 0.17, 0.9898, 0.6889], ["Hf", 0.9425, 0.453, 0.8248], ["O", 0.6655, 0.3473, 0.9634], ["Hf", 0.6394, 0.1558, 0.6595], ["O", 0.9961, 0.0174, 0.9608], ["O", 0.4355, 0.2537, 0.8587], ["O", 0.7202, 0.7903, 0.805], ["Hf", 0.8252, 0.2175, 0.774], ["O", 0.495, 0.0077, 0.6349], ["Hf", 0.775, 0.9174, 0.7716], ["Hf", 0.8958, 0.2214, 0.7055], ["O", 0.5581, 0.0387, 0.9631], ["O", 0.9689, 0.0985, 0.6863], ["O", 0.1248, 0.5915, 0.9044], ["Hf", 0.9932, 0.8473, 0.9431], ["O", 0.6593, 0.3306, 0.637], ["O", 0.9455, 0.1186, 0.7825], ["O", 0.3929, 0.6225, 0.7947], ["O", 0.9552, 0.6271, 0.8098], ["Hf", 0.2181, 0.4437, 0.8047], ["Hf", 0.0975, 0.1871, 0.9279], ["Hf", 0.4732, 0.0577, 0.7719], ["O", 0.7709, 0.2049, 0.9157], ["Hf", 0.6042, 0.1876, 0.9332], ["O", 0.165, 0.6423, 0.6861], ["Hf", 0.6114, 0.8926, 0.7147], ["Hf", 0.3627, 0.74, 0.7616], ["N", 0.3256, 0.1752, 0.6373], ["Sr", 0.6984, 0.4278, 0.7328], ["O", 0.0166, 0.3798, 0.794], ["O", 0.3012, 0.6502, 0.9589], ["O", 0.8034, 0.9992, 0.8558], ["O", 0.2558, 0.532, 0.7454]]}, "structure_after_r2scan": {"lattice_angstrom": [[9.567, 5.524, 0.0], [-9.567, 5.524, 0.0], [0.0, 0.0, 47.039]], "sites_fractional": [["Ga", 0.9987, 0.4946, 0.5992], ["Ga", 0.1654, 0.8315, 0.5887], ["Ga", 0.9991, 0.997, 0.5969], ["Ga", 0.1662, 0.3271, 0.598], ["Ga", 0.3371, 0.665, 0.5975], ["Ga", 0.3324, 0.166, 0.5978], ["Ga", 0.5027, 0.5012, 0.5965], ["Ga", 0.6668, 0.8316, 0.5935], ["Ga", 0.5018, 0.9981, 0.5963], ["Ga", 0.6667, 0.3312, 0.5957], ["Ga", 0.8369, 0.663, 0.5997], ["Ga", 0.8317, 0.1622, 0.5964], ["N", 0.1667, 0.6627, 0.5839], ["N", 0.3342, 0.999, 0.5826], ["N", 0.1658, 0.164, 0.5823], ["N", 0.3328, 0.4967, 0.5835], ["N", 0.4976, 0.8307, 0.582], ["N", 0.5014, 0.3335, 0.5828], ["N", 0.6722, 0.6648, 0.5831], ["N", 0.8339, 0.9987, 0.5816], ["N", 0.6664, 0.1654, 0.5823], ["N", 0.8358, 0.4971, 0.5836], ["N", 0.9973, 0.8289, 0.5824], ["N", 0.0006, 0.3308, 0.5839], ["Ga", 0.1665, 0.6636, 0.5413], ["Ga", 0.3355, 0.0024, 0.5408], ["Ga", 0.1665, 0.1669, 0.5417], ["Ga", 0.333, 0.4987, 0.542], ["Ga", 0.4993, 0.8331, 0.5411], ["Ga", 0.5003, 0.3336, 0.5417], ["Ga", 0.6678, 0.6657, 0.5417], ["Ga", 0.8339, 0.0007, 0.541], ["Ga", 0.6672, 0.167, 0.5413], ["Ga", 0.8339, 0.5, 0.5422], ["Ga", 0.997, 0.8328, 0.5409], ["Ga", 0.0003, 0.3328, 0.5423], ["N", 0.0, 0.5, 0.5277], ["N", 0.1667, 0.8333, 0.5277], ["N", 0.0, 0.0, 0.5277], ["N", 0.1667, 0.3333, 0.5277], ["N", 0.3333, 0.6667, 0.5277], ["N", 0.3333, 0.1667, 0.5277], ["N", 0.5, 0.5, 0.5277], ["N", 0.6667, 0.8333, 0.5277], ["N", 0.5, 0.0, 0.5277], ["N", 0.6667, 0.3333, 0.5277], ["N", 0.8333, 0.6667, 0.5277], ["N", 0.8333, 0.1667, 0.5277], ["Ga", 0.0, 0.5, 0.486], ["Ga", 0.1667, 0.8333, 0.486], ["Ga", 0.0, 0.0, 0.486], ["Ga", 0.1667, 0.3333, 0.486], ["Ga", 0.3333, 0.6667, 0.486], ["Ga", 0.3333, 0.1667, 0.486], ["Ga", 0.5, 0.5, 0.486], ["Ga", 0.6667, 0.8333, 0.486], ["Ga", 0.5, 0.0, 0.486], ["Ga", 0.6667, 0.3333, 0.486], ["Ga", 0.8333, 0.6667, 0.486], ["Ga", 0.8333, 0.1667, 0.486], ["N", 0.1667, 0.6667, 0.4724], ["N", 0.3333, 1.0, 0.4724], ["N", 0.1667, 0.1667, 0.4724], ["N", 0.3333, 0.5, 0.4724], ["N", 0.5, 0.8333, 0.4724], ["N", 0.5, 0.3333, 0.4724], ["N", 0.6667, 0.6667, 0.4724], ["N", 0.8333, 1.0, 0.4724], ["N", 0.6667, 0.1667, 0.4724], ["N", 0.8333, 0.5, 0.4724], ["N", 0.0, 0.8333, 0.4724], ["N", 1.0, 0.3333, 0.4724], ["Ga", 0.1667, 0.6667, 0.4308], ["Ga", 0.3333, 1.0, 0.4308], ["Ga", 0.1667, 0.1667, 0.4308], ["Ga", 0.3333, 0.5, 0.4308], ["Ga", 0.5, 0.8333, 0.4308], ["Ga", 0.5, 0.3333, 0.4308], ["Ga", 0.6667, 0.6667, 0.4308], ["Ga", 0.8333, 1.0, 0.4308], ["Ga", 0.6667, 0.1667, 0.4308], ["Ga", 0.8333, 0.5, 0.4308], ["Ga", 0.0, 0.8333, 0.4308], ["Ga", 1.0, 0.3333, 0.4308], ["N", 0.0, 0.5, 0.4172], ["N", 0.1667, 0.8333, 0.4172], ["N", 0.0, 0.0, 0.4172], ["N", 0.1667, 0.3333, 0.4172], ["N", 0.3333, 0.6667, 0.4172], ["N", 0.3333, 0.1667, 0.4172], ["N", 0.5, 0.5, 0.4172], ["N", 0.6667, 0.8333, 0.4172], ["N", 0.5, 0.0, 0.4172], ["N", 0.6667, 0.3333, 0.4172], ["N", 0.8333, 0.6667, 0.4172], ["N", 0.8333, 0.1667, 0.4172], ["Ga", 0.0, 0.5, 0.3756], ["Ga", 0.1667, 0.8333, 0.3756], ["Ga", 0.0, 0.0, 0.3756], ["Ga", 0.1667, 0.3333, 0.3756], ["Ga", 0.3333, 0.6667, 0.3756], ["Ga", 0.3333, 0.1667, 0.3756], ["Ga", 0.5, 0.5, 0.3756], ["Ga", 0.6667, 0.8333, 0.3756], ["Ga", 0.5, 0.0, 0.3756], ["Ga", 0.6667, 0.3333, 0.3756], ["Ga", 0.8333, 0.6667, 0.3756], ["Ga", 0.8333, 0.1667, 0.3756], ["N", 0.1667, 0.6667, 0.362], ["N", 0.3333, 1.0, 0.362], ["N", 0.1667, 0.1667, 0.362], ["N", 0.3333, 0.5, 0.362], ["N", 0.5, 0.8333, 0.362], ["N", 0.5, 0.3333, 0.362], ["N", 0.6667, 0.6667, 0.362], ["N", 0.8333, 1.0, 0.362], ["N", 0.6667, 0.1667, 0.362], ["N", 0.8333, 0.5, 0.362], ["N", 0.0, 0.8333, 0.362], ["N", 1.0, 0.3333, 0.362], ["H", 0.3333, 1.0, 0.3403], ["H", 0.1667, 0.1667, 0.3403], ["H", 0.3333, 0.5, 0.3403], ["H", 0.5, 0.8333, 0.3403], ["H", 0.6667, 0.6667, 0.3403], ["H", 0.6667, 0.1667, 0.3403], ["H", 0.8333, 0.5, 0.3403], ["H", 0.0, 0.8333, 0.3403], ["H", 1.0, 0.3333, 0.3403], ["Ga", 0.9955, 0.5008, 0.9992], ["Ga", 0.1681, 0.8341, 0.9981], ["Ga", 0.0019, 0.0044, 0.9993], ["Ga", 0.1644, 0.3352, 0.0], ["Ga", 0.3293, 0.6657, 0.9975], ["Ga", 0.3365, 0.1687, 0.006], ["Ga", 0.496, 0.5001, 0.998], ["Ga", 0.6635, 0.8315, 0.0052], ["Ga", 0.5107, 0.0079, 0.9972], ["Ga", 0.6658, 0.3378, 0.0014], ["Ga", 0.8362, 0.6695, 0.9975], ["Ga", 0.8283, 0.1694, 0.0048], ["N", 0.1656, 0.668, 0.0131], ["N", 0.3391, 0.0013, 0.0123], ["N", 0.1677, 0.1688, 0.0136], ["N", 0.3313, 0.5016, 0.0131], ["N", 0.4969, 0.8335, 0.0125], ["N", 0.498, 0.3374, 0.015], ["N", 0.6664, 0.6668, 0.0134], ["N", 0.8324, 0.0019, 0.0129], ["N", 0.6668, 0.1723, 0.0157], ["N", 0.8333, 0.5043, 0.014], ["N", 0.0022, 0.8388, 0.0132], ["N", 0.9973, 0.3327, 0.0143], ["Ga", 0.1664, 0.6667, 0.0543], ["Ga", 0.3337, 0.9981, 0.0549], ["Ga", 0.1659, 0.1673, 0.0556], ["Ga", 0.3338, 0.501, 0.0544], ["Ga", 0.4973, 0.8327, 0.0548], ["Ga", 0.5009, 0.3354, 0.056], ["Ga", 0.667, 0.6647, 0.0551], ["Ga", 0.8343, 0.0004, 0.056], ["Ga", 0.6657, 0.1675, 0.0563], ["Ga", 0.8343, 0.5013, 0.0548], ["Ga", 0.0001, 0.8329, 0.0543], ["Ga", 0.0007, 0.3351, 0.0556], ["N", 0.0, 0.5, 0.0688], ["N", 0.1667, 0.8333, 0.0688], ["N", 0.0, 0.0, 0.0688], ["N", 0.1667, 0.3333, 0.0688], ["N", 0.3333, 0.6667, 0.0688], ["N", 0.3333, 0.1667, 0.0688], ["N", 0.5, 0.5, 0.0688], ["N", 0.6667, 0.8333, 0.0688], ["N", 0.5, 0.0, 0.0688], ["N", 0.6667, 0.3333, 0.0688], ["N", 0.8333, 0.6667, 0.0688], ["N", 0.8333, 0.1667, 0.0688], ["Ga", 0.0, 0.5, 0.1104], ["Ga", 0.1667, 0.8333, 0.1104], ["Ga", 0.0, 0.0, 0.1104], ["Ga", 0.1667, 0.3333, 0.1104], ["Ga", 0.3333, 0.6667, 0.1104], ["Ga", 0.3333, 0.1667, 0.1104], ["Ga", 0.5, 0.5, 0.1104], ["Ga", 0.6667, 0.8333, 0.1104], ["Ga", 0.5, 0.0, 0.1104], ["Ga", 0.6667, 0.3333, 0.1104], ["Ga", 0.8333, 0.6667, 0.1104], ["Ga", 0.8333, 0.1667, 0.1104], ["N", 0.1667, 0.6667, 0.124], ["N", 0.3333, 1.0, 0.124], ["N", 0.1667, 0.1667, 0.124], ["N", 0.3333, 0.5, 0.124], ["N", 0.5, 0.8333, 0.124], ["N", 0.5, 0.3333, 0.124], ["N", 0.6667, 0.6667, 0.124], ["N", 0.8333, 1.0, 0.124], ["N", 0.6667, 0.1667, 0.124], ["N", 0.8333, 0.5, 0.124], ["N", 0.0, 0.8333, 0.124], ["N", 1.0, 0.3333, 0.124], ["Ga", 0.1667, 0.6667, 0.1656], ["Ga", 0.3333, 1.0, 0.1656], ["Ga", 0.1667, 0.1667, 0.1656], ["Ga", 0.3333, 0.5, 0.1656], ["Ga", 0.5, 0.8333, 0.1656], ["Ga", 0.5, 0.3333, 0.1656], ["Ga", 0.6667, 0.6667, 0.1656], ["Ga", 0.8333, 1.0, 0.1656], ["Ga", 0.6667, 0.1667, 0.1656], ["Ga", 0.8333, 0.5, 0.1656], ["Ga", 0.0, 0.8333, 0.1656], ["Ga", 1.0, 0.3333, 0.1656], ["N", 0.0, 0.5, 0.1792], ["N", 0.1667, 0.8333, 0.1792], ["N", 0.0, 0.0, 0.1792], ["N", 0.1667, 0.3333, 0.1792], ["N", 0.3333, 0.6667, 0.1792], ["N", 0.3333, 0.1667, 0.1792], ["N", 0.5, 0.5, 0.1792], ["N", 0.6667, 0.8333, 0.1792], ["N", 0.5, 0.0, 0.1792], ["N", 0.6667, 0.3333, 0.1792], ["N", 0.8333, 0.6667, 0.1792], ["N", 0.8333, 0.1667, 0.1792], ["Ga", 0.0, 0.5, 0.2209], ["Ga", 0.1667, 0.8333, 0.2209], ["Ga", 0.0, 0.0, 0.2209], ["Ga", 0.1667, 0.3333, 0.2209], ["Ga", 0.3333, 0.6667, 0.2209], ["Ga", 0.3333, 0.1667, 0.2209], ["Ga", 0.5, 0.5, 0.2209], ["Ga", 0.6667, 0.8333, 0.2209], ["Ga", 0.5, 0.0, 0.2209], ["Ga", 0.6667, 0.3333, 0.2209], ["Ga", 0.8333, 0.6667, 0.2209], ["Ga", 0.8333, 0.1667, 0.2209], ["N", 0.1667, 0.6667, 0.2345], ["N", 0.3333, 1.0, 0.2345], ["N", 0.1667, 0.1667, 0.2345], ["N", 0.3333, 0.5, 0.2345], ["N", 0.5, 0.8333, 0.2345], ["N", 0.5, 0.3333, 0.2345], ["N", 0.6667, 0.6667, 0.2345], ["N", 0.8333, 1.0, 0.2345], ["N", 0.6667, 0.1667, 0.2345], ["N", 0.8333, 0.5, 0.2345], ["N", 0.0, 0.8333, 0.2345], ["N", 1.0, 0.3333, 0.2345], ["H", 0.3333, 1.0, 0.2561], ["H", 0.1667, 0.1667, 0.2561], ["H", 0.3333, 0.5, 0.2561], ["H", 0.5, 0.8333, 0.2561], ["H", 0.6667, 0.6667, 0.2561], ["H", 0.6667, 0.1667, 0.2561], ["H", 0.8333, 0.5, 0.2561], ["H", 0.0, 0.8333, 0.2561], ["H", 1.0, 0.3333, 0.2561], ["O", 0.7641, 0.4662, 0.844], ["Hf", 0.1527, 0.1397, 0.6582], ["Hf", 0.3038, 0.2043, 0.8235], ["Sr", 0.1811, 0.8209, 0.8216], ["Hf", 0.819, 0.9755, 0.6572], ["O", 0.8681, 0.6484, 0.6372], ["O", 0.1736, 0.0273, 0.8039], ["O", 0.467, 0.1656, 0.8095], ["O", 0.2618, 0.3879, 0.8451], ["O", 0.1984, 0.1977, 0.7316], ["O", 0.1607, 0.319, 0.6379], ["Hf", 0.5315, 0.6941, 0.6632], ["O", 0.3716, 0.5283, 0.683], ["O", 0.9931, 0.8433, 0.9012], ["Sr", 0.9369, 0.8238, 0.709], ["Hf", 0.1926, 0.5008, 0.8709], ["Hf", 0.3235, 0.0848, 0.8861], ["O", 0.0117, 0.4904, 0.6385], ["O", 0.7175, 0.0587, 0.6855], ["Sr", 0.8948, 0.5876, 0.8862], ["O", 0.7998, 0.066, 0.7369], ["O", 0.5023, 0.4968, 0.9602], ["O", 0.7034, 0.3881, 0.9128], ["O", 0.9682, 0.0924, 0.899], ["N", 0.2636, 0.2952, 0.7907], ["Hf", 0.1809, 0.4937, 0.6618], ["O", 0.9305, 0.5919, 0.7055], ["O", 0.1375, 0.324, 0.9619], ["O", 0.1662, 0.0839, 0.8582], ["O", 0.5164, 0.5135, 0.636], ["O", 0.3936, 0.6593, 0.8743], ["Sr", 0.5101, 0.5174, 0.866], ["O", 0.1839, 0.7106, 0.7498], ["Hf", 0.1206, 0.1016, 0.7697], ["O", 0.2279, 0.1143, 0.9208], ["N", 0.7139, 0.8086, 0.6869], ["O", 0.7385, 0.593, 0.7709], ["O", 0.1851, 0.3816, 0.9086], ["O", 0.6671, 0.4639, 0.6823], ["O", 0.3922, 0.8696, 0.7949], ["Hf", 0.667, 0.5192, 0.9379], ["O", 0.467, 0.0832, 0.9121], ["Sr", 0.3083, 0.8689, 0.6668], ["Hf", 0.5492, 0.5767, 0.7733], ["Hf", 0.0902, 0.5511, 0.7232], ["N", 0.5945, 0.7642, 0.7511], ["O", 0.5704, 0.5049, 0.8158], ["O", 0.2835, 0.9078, 0.8711], ["Hf", 0.785, 0.6311, 0.8137], ["O", 0.168, 0.5766, 0.833], ["N", 0.8416, 0.6831, 0.9581], ["Sr", 0.3798, 0.8224, 0.908], ["Hf", 0.1508, 0.5027, 0.9392], ["O", 0.954, 0.9144, 0.7556], ["O", 0.6588, 0.2169, 0.7571], ["Hf", 0.8549, 0.5109, 0.6663], ["N", 0.9915, 0.9915, 0.6361], ["N", 0.9647, 0.3654, 0.8638], ["O", 0.4746, 0.9245, 0.7395], ["O", 0.6761, 0.6128, 0.9034], ["Hf", 0.2963, 0.4072, 0.7184], ["Sr", 0.5766, 0.8715, 0.8305], ["Hf", 0.4963, 0.3476, 0.6577], ["Hf", 0.3295, 0.1288, 0.7125], ["N", 0.1067, 0.3811, 0.699], ["O", 0.3424, 0.2868, 0.6876], ["O", 0.6516, 0.1232, 0.8599], ["O", 0.4956, 0.1559, 0.6867], ["O", 0.6559, 0.8293, 0.632], ["O", 0.8205, 0.3194, 0.6818], ["O", 0.9036, 0.77, 0.8464], ["Hf", 0.8414, 0.1663, 0.8769], ["O", 0.9244, 0.3584, 0.7392], ["O", 0.4724, 0.8109, 0.6858], ["O", 0.3368, 0.0762, 0.7525], ["O", 0.6812, 0.0213, 0.7887], ["O", 0.7706, 0.2852, 0.809], ["O", 0.3403, 0.659, 0.6366], ["Hf", 0.6233, 0.2601, 0.8385], ["O", 0.9899, 0.4765, 0.9614], ["O", 0.4768, 0.4459, 0.7405], ["O", 0.1676, 0.8501, 0.9598], ["O", 0.7986, 0.133, 0.6347], ["Hf", 0.9648, 0.9472, 0.8672], ["O", 0.1793, 0.991, 0.6891], ["Hf", 0.9511, 0.4518, 0.8246], ["O", 0.6378, 0.3298, 0.9641], ["Hf", 0.6476, 0.1564, 0.6597], ["O", 0.0055, 0.0209, 0.9601], ["O", 0.4499, 0.2527, 0.8608], ["O", 0.7246, 0.7825, 0.805], ["Hf", 0.8363, 0.2176, 0.7741], ["O", 0.5009, 0.0083, 0.6348], ["Hf", 0.7829, 0.915, 0.7725], ["Hf", 0.9042, 0.2217, 0.7056], ["O", 0.5889, 0.0432, 0.9629], ["O", 0.9782, 0.101, 0.6855], ["O", 0.144, 0.6021, 0.9046], ["Hf", 0.0099, 0.8557, 0.9419], ["O", 0.6638, 0.3273, 0.6361], ["O", 0.955, 0.1187, 0.7825], ["O", 0.3995, 0.6192, 0.7943], ["O", 0.9621, 0.6215, 0.8073], ["Hf", 0.2271, 0.4428, 0.8057], ["Hf", 0.1094, 0.1922, 0.9275], ["Hf", 0.4885, 0.0591, 0.7722], ["O", 0.7935, 0.1786, 0.9171], ["Hf", 0.6425, 0.2023, 0.932], ["O", 0.17, 0.6409, 0.6854], ["Hf", 0.6233, 0.8933, 0.7154], ["Hf", 0.3724, 0.7413, 0.7616], ["N", 0.332, 0.1773, 0.6366], ["Sr", 0.7076, 0.4278, 0.7327], ["O", 0.0272, 0.3801, 0.7938], ["O", 0.3129, 0.6552, 0.9588], ["O", 0.8207, 0.995, 0.8545], ["O", 0.2674, 0.5375, 0.7437]]}, "definitions": "The barrier for holes is the channel's valence edge less the insulator's, and that for electrons is the insulator's conduction edge less the channel's. By our own rule, the glass's valence edge passes over one filled level for every 20 anions, which in oxides usually puts it 0.2 to 0.7 eV under the highest, and with nitrogen can put it further. Its conduction edge passes over up to as many empty levels that are spread over fewer than ten atoms.", "run_times": ["r²SCAN and HSE06 on the channel's crystal (4 atoms): 11 s on 16 vCPUs (Intel Xeon).", "melt, quench and vibrations of the glass with PET-MAD, 6 runs (95 atoms): 1,537 to 1,838 s each on 4 vCPUs (AMD EPYC).", "r²SCAN relaxation of the glass in the DFT code, 6 runs (95 atoms): 210 to 334 s each on 16 vCPUs (AMD EPYC).", "levels of the glass in the DFT code, once with HSE06 and twice with dielectric-dependent PBE0, 6 runs (95 atoms): 499 to 830 s each on 16 vCPUs (AMD EPYC, Intel Xeon).", "melt and quench of the insulator on the channel with PET-MAD, 10 runs (285 atoms): 581 to 1,818 s each on 16 vCPUs (AMD EPYC, Intel Xeon).", "r²SCAN relaxation of the stack in the DFT code, 10 runs (375 atoms): 458 to 1,048 s each on 16 vCPUs (AMD EPYC)."]}